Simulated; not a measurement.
{"formula": "Tl3CuNb2Se12", "space_group": "P2_1/c", "property": "relaxed structure and ground state", "method": {"name": "optB86b-vdW", "program": "VASP 6.6.1", "in_general": "The crystal is relaxed with density functional theory in VASP, a plane-wave PAW code, using optB86b-vdW, a nonlocal van der Waals functional, with spin. DFT starts from a learned potential's guess (PET-MAD or PET-OMat) where that lies near the starting structure, and from the starting structure too where the guess goes far. A few collinear magnetic orders are tried wherever a moment survives, and the relaxation keeps the starting symmetry unless such an order lowers it. All this is at 0 K, for perfectly ordered crystals, without zero-point energy, spin–orbit coupling or a Hubbard U. VASP gives the energies, forces and stresses, and our own optimiser moves the atoms and the cell, with the stress corrected for the finite cutoff.", "caveats": ["Spin–orbit coupling, which is left out, may narrow or close this gap. In our tests on 202 insulators with thallium, pooled over methods from PBE and r²SCAN to hybrids and G₀W₀, it took 0.15 eV off the gap in the median, and up to 1.0."]}, "values": {"volume_Å3_per_atom": 26.39, "density_g_per_cm3": 6.33, "formation_energy_eV_per_atom": -0.449, "band_gap_eV": 0.9, "least_direct_gap_eV": 0.94, "magnetic_order": "none"}, "structure": {"cell": {"a": 9.568, "b": 13.262, "c": 16.934, "beta": 117.86}, "sites": [["Tl", "4e", 0.1124, 0.0905, 0.2341], ["Tl", "4e", 0.2458, 0.5749, 0.9975], ["Tl", "4e", 0.3328, 0.1174, 0.8535], ["Cu", "4e", 0.1063, 0.1865, 0.4277], ["Nb", "4e", 0.2166, 0.7237, 0.2212], ["Nb", "4e", 0.407, 0.2233, 0.5843], ["Se", "4e", 0.0026, 0.6411, 0.6323], ["Se", "4e", -0.0033, 0.1096, 0.0159], ["Se", "4e", 0.0636, 0.7059, 0.8011], ["Se", "4e", 0.0838, 0.5606, 0.16], ["Se", "4e", 0.1262, 0.2271, 0.5737], ["Se", "4e", 0.3293, 0.7207, 0.6173], ["Se", "4e", 0.3512, 0.6585, 0.3946], ["Se", "4e", 0.3594, 0.6033, 0.8228], ["Se", "4e", 0.3632, 0.1564, 0.4385], ["Se", "4e", 0.3878, 0.0832, 0.0635], ["Se", "4e", 0.3882, 0.066, 0.6715], ["Se", "4e", 0.499, 0.6771, 0.247]], "relaxed_in": "optB86b-vdW", "starting_structure": "a measured one from the Crystallography Open Database", "before_relaxation": {"space_group": "P2_1/c", "cell": {"a": 9.575, "b": 13.172, "c": 16.83, "beta": 117.73}, "sites": [["Tl", "4e", 0.1076, 0.0904, 0.2336], ["Tl", "4e", 0.2391, 0.5797, 0.9969], ["Tl", "4e", 0.3253, 0.1179, 0.85], ["Cu", "4e", 0.1068, 0.1846, 0.4272], ["Nb", "4e", 0.2169, 0.7251, 0.2229], ["Nb", "4e", 0.4102, 0.222, 0.5837], ["Se", "4e", 0.0029, 0.6411, 0.6298], ["Se", "4e", 0.0041, 0.1147, 0.0177], ["Se", "4e", 0.0619, 0.7072, 0.8011], ["Se", "4e", 0.0881, 0.562, 0.1612], ["Se", "4e", 0.1307, 0.2258, 0.575], ["Se", "4e", 0.3333, 0.7203, 0.6204], ["Se", "4e", 0.3531, 0.6585, 0.3968], ["Se", "4e", 0.3597, 0.6012, 0.8231], ["Se", "4e", 0.3629, 0.1553, 0.4382], ["Se", "4e", 0.3916, 0.0844, 0.0617], ["Se", "4e", 0.3942, 0.0644, 0.6711], ["Se", "4e", 0.4973, 0.6792, 0.247]]}}, "measured": ["Measured at 175 K: a = 9.575 Å, b = 13.172 Å, c = 16.830 Å and β = 117.73° (McGuire et al., Chemistry of Materials, 2005; COD 4000525). The relaxed volume is 1.1% larger. In the measured cell, the relaxed fractional coordinates put every atom within 0.10 Å of its measured place."], "notes_on_the_results": {"notes": ["Relaxed Tl₃CuNb₂Se₁₂: space group P2_1/c, 72 atoms in the primitive cell, 26.39 Å³ per atom, 6.33 g/cm³", "Neighbours: Tl1 has 8 Se at 3.09 to 3.76 Å and 1 Cu at 3.54 Å [1 more Se at 4.02 Å]. Tl2 has 9 Se at 3.21 to 3.77 Å and 1 Cu at 3.70 Å [1 more Se at 4.00 Å]. Tl3 has 11 Se at 3.28 to 3.95 Å and 1 Cu at 3.95 Å [1 more Se at 4.44 Å]. Cu has 4 Se at 2.40 to 2.52 Å and 2 Nb at 2.90 and 2.98 Å [CuSe₄ tetrahedron, angles 92 to 117°]. Nb1 and Nb2 have 7 Se at 2.47 to 2.88 Å and 1 Cu at 2.90 to 2.98 Å [distorted NbSe₇ pentagonal bipyramid]. Se1 has 1 Cu at 2.52 Å, 2 Se at 2.55 and 2.77 Å, 1 Nb at 2.61 Å and 2 Tl at 3.34 and 3.44 Å. Se2 has 3 Se (1 at 2.46, 1 at 2.55 and 1 at 2.96 Å, the nearest two 91° apart) and 1 Tl at 3.33 Å. Se3 has 1 Nb at 2.59 Å, 3 Se (1 at 2.77, 1 at 3.00 and 1 at 3.04 Å) and 3 Tl (1 at 3.09, 1 at 3.42 and 1 at 3.65 Å). Se4 and Se9 have 1 Cu at 2.40 to 2.41 Å, 1 Nb at 2.47 to 2.48 Å (Cu–Se–Nb 73 to 75°) and 4 Tl at 3.17 to 3.83 Å. Se5 has 1 Cu at 2.45 Å, 1 Se at 2.46 Å, 1 Nb at 2.61 Å and 2 Tl at 3.68 and 3.77 Å. Se6, Se10 and Se11 have 1 Se at 2.42 to 2.47 Å, 1 Nb at 2.56 to 2.61 Å (Se–Se–Nb 62 to 64°) and 2 Tl at 3.21 to 3.56 Å. Se7 has 2 Se at 2.47 and 3.04 Å, 2 Nb at 2.68 and 2.74 Å and 1 Tl at 3.71 Å. Se8 has 2 Se at 2.42 and 3.00 Å, 2 Nb at 2.59 and 2.81 Å and 2 Tl at 3.34 and 3.62 Å. Se12 has 1 Se at 2.44 Å, 2 Nb at 2.60 and 2.88 Å and 3 Tl (1 at 3.76, 1 at 3.93 and 1 at 4.00 Å). The shortest Nb–Nb distance is 3.64 Å and Tl–Nb 3.98 Å.", "DFT ends in this structure both from the starting structure and from a learned potential's guess.", "Formation energy: −0.449 eV per atom, from hcp Tl (space group P6_3/mmc), fcc Cu (space group Fm-3m), bcc Nb (space group Im-3m) and trigonal Se (space group P3_121).", "Magnetism: no moments survive from a start with parallel spins.", "Band gap (optB86b-vdW): 0.90 eV, indirect, from a point near k = (0, 0.37, 0) to a point near k = (0.47, 0.42, −0.02). The least direct gap is 0.94 eV, at Γ. Spin–orbit coupling, which is left out, may narrow or close this gap. In our tests on 202 insulators with thallium, pooled over methods from PBE and r²SCAN to hybrids and G₀W₀, it took 0.15 eV off the gap in the median, and up to 1.0. Here k is in the reciprocal axes of the conventional cell."]}, "run_times": {"this_calculation": ["The learned potential PET-MAD, first guess at the structure, which DFT may not use (72 atoms): 20 s on 4 vCPUs (Intel Xeon).", "VASP, optB86b-vdW single point, 4 runs (72 atoms): from 14 min (4 k-points, spin-polarised, light settings) to 69 min (16 k-points) on 32 vCPUs (AMD EPYC), summing to 2.7 h.", "The learned potential PET-OMat, finite-difference Hessian to precondition DFT's relaxation, 4 runs (72 atoms): 24 to 29 s each on 4 vCPUs, summing to 1.8 min.", "VASP, optB86b-vdW relaxation, 4 runs (72 atoms): from 47 min (4 k-points, 4 steps) to 3.1 h (6 k-points, 10 steps) on 32 vCPUs, summing to 7.1 h.", "VASP, optB86b-vdW single point with band energies (72 atoms, 12 k-points, bands at 128 k-points): 5.2 h on 32 vCPUs (AMD EPYC).", "Together these used 482 vCPU-hours."]}}